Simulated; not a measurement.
{"formula": "La3IrBr3", "space_group": "I4_132", "property": "electric field gradients and quadrupole couplings", "method": {"name": "r²SCAN+rVV10", "program": "our DFT code", "known_error": "In our tests on 74 crystals, 83 quadrupole couplings of various elements lay typically 10% from the measured ones, and within 25% four times in five, though small ones can be far off."}, "notes": ["The gradients are for atoms at rest. Vzz is the tensor's principal value of largest size. A coupling is the size of eQVzz/h, for the isotope's tabulated quadrupole moment Q (Stone, IAEA, INDC(NDS)-0833, 2021). The gradients are calculated with harder PAW data than usual, which can change the gradients at elements other than Ir by about a tenth.", "Spin–orbit coupling is left out, which can move the gradients at and beside Ir. In our tests it moved some heavy elements' by next to nothing, and Bi's in Bi₂Se₃ by over half.", "The gradient at Ir is less sure than the known error says. In our repeats of gradients over 0.3 × 10²¹ V/m² that passed our other checks, our DFT code's and VASP's sizes differed by over a quarter at 17 of 48 sites of Ni and 12 of 44 of Ir, against 4% of all others.", "The remaining notes are on the crystal's structure and ground state.", "A real form can lie above another if it is made at high pressure or temperature. DFT can also misrank two forms, as r²SCAN puts rutile above anatase, and hcp Co above bcc."], "caution": "Some of these results are doubtful; see the notes after them.", "values": {"sites": {"La": {"Vzz_1e21_V_per_m2": -4.28, "asymmetry": 0.98, "isotope": "139La", "quadrupole_coupling_size_MHz": 21.3, "highest_NQR_line_MHz": 4.1}, "Br": {"Vzz_1e21_V_per_m2": 3.91, "asymmetry": 0.35, "isotope": "79Br", "quadrupole_coupling_size_MHz": 29.2, "highest_NQR_line_MHz": 14.9}}}, "structure": {"cell": {"a": 12.119}, "sites": [["La", "24g", 0.125, 0.1108, 0.3608], ["Ir", "8a", 0.125, 0.125, 0.125], ["Br", "24h", 0.125, 0.384, 0.866]], "relaxed_in": "r²SCAN+rVV10", "starting_structure": "a calculated one from the Materials Project"}, "ground_state": {"method": "r²SCAN+rVV10", "program": "our DFT code", "energy_above_hull_meV_per_atom": 6, "magnetic_order": "none"}, "notes_on_the_results": {"notes": ["At Ir, a coarser mesh of k-points changes the gradient by 7%.", "Among the atoms of Ir, Vzz lies along 4 different directions.", "By Löwdin's projections, Ir's d orbitals hold 8.00 electrons, and dxy + dx²−y² − (dxz + dyz)/2 − dz² is −0.03, with z along the axis of Vzz. These counts move charge from anions to cations, so they compare only between sites with like neighbours, and to about 0.03 electron. A positive imbalance makes Vzz more positive, but uneven p orbitals, which aren't counted, often outweigh it.", "At La and Br, a coarser mesh of k-points may change the gradient by up to a quarter, or by 0.04 × 10²¹ V/m² where it is small.", "Where the asymmetry is near 1, Vzz's sign and axis say little.", "The remaining notes are on the crystal's structure and ground state.", "The crystal's relaxation began in space group I4_122 with 28 atoms in the primitive cell, and ended within 0.03 Å of the higher symmetry of space group I4_132.", "The crystal lies 6 meV per atom above another structure of this formula, one from the Materials Project in space group I4_132 too but with its atoms arranged differently."]}, "run_times": {"this_property": ["Our DFT code, r²SCAN+rVV10 single point with electric field gradients, 2 runs (28 atoms, 800 eV cutoff): 3.1 min (4×4×4 k-mesh) and 5.5 min (5×5×5 k-mesh) on 16 vCPUs (Intel Xeon).", "Our DFT code, r²SCAN+rVV10 single point (28 atoms, 96 k-points): 85 s on 16 vCPUs (Intel Xeon).", "Together these used 2.7 vCPU-hours."]}}